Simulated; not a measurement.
{"formula": "Ba2MgWO6", "space_group": "Fm-3m", "property": "point defect", "of": {"defect": "Mg on Ba's site"}, "method": {"name": "DD-RSH-CAM supercell at one k-point, with the atoms held where r²SCAN left them after a search in PBEsol, and corrected for its size", "program": "VASP 6.6.1, with our DFT code for the band gap and the permittivities, and pydefect 0.10.1 for the correction", "known_error": "This sort of defect wasn't checked systematically, but donors' levels deeper than 0.1 eV were 0.4 eV from measured ones on average, and anion vacancies' 0.2 eV."}, "notes": ["An electron that might trap itself beside it wasn't sought. This Mg has no valence electron left to give once the defect's charge is 0, so at +2 the further holes are on the host's atoms. Only the nearest neighbours are listed, so longer bonds may be left out.", "The remaining notes are on the crystal's structure and ground state.", "In a wide-gap oxide of Ti, V, Nb, Ta, Mo or W, the gap in r²SCAN is typically 0 to 15% below the measured edge of absorption, by our tests."], "caution": "Some of these results are doubtful; see the notes after them.", "structure": {"cell": {"a": 8.113}, "sites": [["Ba", "8c", 0.25, 0.25, 0.25], ["Mg", "4a", 0, 0, 0], ["W", "4b", 0.5, 0.5, 0.5], ["O", "24e", 0.262, 0, 0]], "relaxed_in": "r²SCAN", "starting_structure": "a measured one from the Crystallography Open Database"}, "values": {"host_band_gap_eV": 5.53, "stable_charges": [2, 1, 0, -1], "transition_levels": [{"charges": "+2/+1", "above_valence_band_eV": 1.16, "below_conduction_band_eV": 4.36}, {"charges": "+1/0", "above_valence_band_eV": 1.51, "below_conduction_band_eV": 4.01}, {"charges": "0/-1", "above_valence_band_eV": 4.95, "below_conduction_band_eV": 0.58}]}, "ground_state": {"method": "r²SCAN", "program": "our DFT code", "energy_above_hull_meV_per_atom": 0, "magnetic_order": "none"}, "notes_on_the_results": {"notes": ["Charges from +2 to −2 were calculated, in a supercell of 60 atoms whose images lie 9.9 Å apart. There, at one mean-value k-point, away from Γ, VASP relaxed 17 defect structures with PBEsol, and then, with r²SCAN, the best at each charge that the defect held. A relaxation stops, often at its first step in the second functional, once it is predicted to gain under 4 meV more in the first or 8 meV in the second, and that gain is counted. One that runs out of steps may have up to 50 meV left. The size correction (after Kumagai and Oba) uses a static permittivity of 21.", "VASP then ran DD-RSH-CAM on four of the defect's structures and on the perfect cell, with the atoms held. Those are the states that were stable in r²SCAN or might become so, and the hybrid hasn't tested any other charge. The valence-band top is the perfect cell's highest level, moved by r²SCAN's step from its k-point to the true top, and the gap of 5.5 eV is DD-RSH-CAM's by our DFT code. These values leave out spin–orbit coupling, which narrows the ground state's gap by 0.03 eV. DD-RSH-CAM's share of exact exchange falls from 100% at short range to 24% at long range, which is the inverse of the crystal's electronic permittivity, and is half way between at 0.3 Å. Where a band edge is made of d levels whose shell isn't full, DD-RSH-CAM's gap can be far too wide: by 1 to 3 eV in the monoxides from MnO to NiO (Liu et al., 2020, J. Phys.: Condens. Matter 32, 015502). In our tests it is 0.7 eV too wide in TiO₂, whose shell is empty, and in LiCoO₂, whose cobalt has no moment, it is 6.5 eV where HSE06 gives 4.2.", "As the Fermi level rises through the gap, the defect's charge goes from +2 to +1, then 0, then −1. (+2/+1) lies 1.16 eV above the valence-band top and 4.36 eV below the conduction-band bottom. (+1/0) lies 1.51 eV above the valence-band top and 4.01 eV below the conduction-band bottom. (0/−1) lies 4.95 eV above the valence-band top and 0.58 eV below the conduction-band bottom.", "Counting from the valence-band top, the study from r²SCAN's energies, in HSE06's gap of 4.3 eV, has (+2/+1) unsettled at 0.11 eV; (+1/0) at 0.66 eV. That puts (+1/0) 3.66 eV below HSE06's conduction-band bottom. That study's energy at a charge of +1 isn't plain r²SCAN's, whose self-interaction tends to spread a carrier. The trapped hole's energy is taken from its orbital, as calculated in the same structure without that carrier.", "At a charge of 0, it has 4 O at 2.07 Å, where Ba had 12 O at 2.87 Å (of which 8 O are now 3.10 to 3.78 Å away), and lies 1.1 Å off the site. At a charge of −1, with one unpaired electron and 78% of the atoms' spin on one W, it has 4 O at 2.07 Å, where Ba had 12 O at 2.87 Å (of which 8 O are now 3.10 to 3.80 Å away), and lies 1.1 Å off the site. At a charge of +1, with one unpaired electron and 72% of the atoms' spin on one O, it has 4 O at 2.07 Å, where Ba had 12 O at 2.87 Å (of which 8 O are now 3.08 to 3.81 Å away), and lies 1.1 Å off the site. At a charge of +2, it has 8 O at 2.12 to 3.06 Å, where Ba had 12 O at 2.87 Å (of which 4 O are now 3.21 to 3.67 Å away), and lies 0.8 Å off the site, and one O atom has moved 1.5 Å towards the defect's site, and two O have formed a bond of 1.51 Å.", "At a charge of −1, DD-RSH-CAM leaves a force of 1.6 eV/Å, net of any in the perfect cell, on an atom, so that state might gain up to some tenths of an eV by relaxing. With self-interaction taken out, the study in r²SCAN traps a hole 0.66 eV from the valence-band top, at a charge of +1. Methods can differ by half an eV or more on such a carrier, even on one structure.", "In the study in r²SCAN, the last hole at a charge of +2 is bound hardly more deeply, if at all, than one that traps itself in the perfect crystal, which gains 0.46 eV with its self-interaction avoided. So it may belong or pass to the host, and that charge may not be stable. In the study in r²SCAN, the last electron at a charge of −1 is bound hardly more deeply, if at all, than one that traps itself in the perfect crystal, which gains 0.35 eV with its self-interaction avoided. So it may belong or pass to the host, and that charge may not be stable."]}, "run_times": {"this_property": ["Our DFT code, r²SCAN DFPT permittivity and Born charges with their ground state (10 atoms, 4×4×4 k-mesh, further k-points of its own for the field's response): 10 s on 4 vCPUs (AMD EPYC).", "Our DFT code, RPA@r²SCAN dielectric matrix at one q-point with its ground state (10 atoms, 4 k-points, 1,198 empty bands, 150 eV screening cutoff): 9 s on 16 vCPUs (AMD EPYC).", "Our DFT code, DD-RSH-CAM single point (10 atoms, 4×4×4 k-mesh): 16 s on 16 vCPUs (AMD EPYC).", "Our DFT code, HSE06 single point (10 atoms, 4×4×4 k-mesh): 11 s on 16 vCPUs (AMD EPYC).", "Our DFT code, r²SCAN single point with band energies (10 atoms, 5×5×5 k-mesh, bands at 4 k-points): 7 s on 4 vCPUs (Intel Xeon Platinum 8488C).", "Our DFT code, r²SCAN DFPT Γ-point phonons, permittivity and Born charges with their ground state (10 atoms, 4×4×4 k-mesh, further k-points of its own for the field's response): 27 s on 4 vCPUs (AMD EPYC).", "pydefect, finite-size charge corrections, 30 runs: 2 to 4 s each on 4 vCPUs (AMD EPYC), summing to 85 s.", "Its runs, timed or not, include those on the perfect crystal, and the semilocal search for the defect's structures."]}}